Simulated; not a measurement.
{"formula": "Y4IrAl", "space_group": "F-43m", "property": "plasma frequency and Fermi velocity", "method": {"name": "r²SCAN", "program": "The DFT code and BoltzTraP2 26.3.1", "known_error": "In our tests on 28 metals, its plasma frequencies missed the measured ones by 13% in the median and were mostly too high, most of all in the magnets Fe and FeSn, at 1.7 and 2.6 times the measured."}, "notes": ["BoltzTraP2 interpolated the bands from 104 irreducible k-points. The sums over the Fermi surface are at 300 K, without spin–orbit coupling. The plasma frequency is Drude's, unscreened. All electrons are taken to have one mean free path λ, which isn't calculated. Correlations that make electrons heavier are left out."], "structure": {"cell": {"a": 13.536}, "sites": [["Y", "16e", 0.1008, 0.1008, 0.1008], ["Y", "24f", 0.3108, 0, 0], ["Y", "24g", 0.5558, 0.25, 0.25], ["Ir", "16e", 0.891, 0.891, 0.891], ["Al", "16e", 0.3275, 0.3275, 0.3275]], "relaxed_in": "r²SCAN", "starting_structure": "a calculated one from the Alexandria database"}, "values": {"plasma_frequency_eV": 1.27, "rms_fermi_velocity_1e5_m_per_s": 1.53, "resistivity_times_mean_free_path_1e-16_ohm_m2": 52.9}, "ground_state": {"method": "r²SCAN", "program": "dft", "energy_above_hull_meV_per_atom": 0, "magnetic_order": "none"}, "notes_on_the_results": {"notes": ["On their own k-mesh, these sums have 0.68 states per eV and atom at the Fermi level."]}, "run_times": {"this_property": ["r²SCAN single point with band energies, 7 runs (24 atoms, 4×4×4 k-mesh): from 12 s (bands at 10 k-points) to 2.4 min (bands at 320 k-points) on 16 vCPUs, summing to 7.5 min.", "BoltzTraP2, band interpolation and Boltzmann transport, 4 runs (24 atoms): from 2 s (12 bands, 10 irreducible k-points) to 4 s (13 bands, 104 irreducible k-points) on 4 vCPUs (AMD EPYC), summing to 11 s.", "Together these used 2.0 vCPU-hours."]}}